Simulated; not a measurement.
{"formula": "Rb7O2Br3", "space_group": "I4/mmm", "property": "effective masses", "method": {"name": "r²SCAN+rVV10 without spin–orbit coupling or phonons, as the bare bands' conductivity masses, averaged over each edge's carriers at 300 K", "program": "The DFT code and BoltzTraP2 26.3.1"}, "notes": ["A carrier's mass is the harmonic mean over directions.", "The distance to the next band is the least at one k-point, among the states within 0.1 eV of the edge.", "Values are capped at 50 mₑ. A heavier mass is only rough, and the interpolation's noise can make it far too light."], "caution": "Some of these results are doubtful; see the notes after them.", "structure": {"cell": {"a": 5.403, "c": 27.801}, "sites": [["Rb", "2a", 0, 0, 0], ["Rb", "4e", 0, 0, 0.1933], ["Rb", "8g", 0, 0.5, 0.0952], ["O", "4e", 0, 0, 0.0989], ["Br", "2b", 0, 0, 0.5], ["Br", "4e", 0, 0, 0.3189]], "relaxed_in": "r²SCAN+rVV10", "starting_structure": "a calculated one from the Open Quantum Materials Database"}, "values": {"electron_mass_mₑ": 0.4, "electron_masses_by_direction_mₑ": {"in the ab plane": 0.39, "along c": 0.43}, "electron_density_of_states_mass_mₑ": 0.39, "effective_density_of_conduction_states_at_300_K_per_cm3": 6.2e+18, "conduction_bottom_at": "Γ", "distance_to_the_next_conduction_band_eV": 0.85, "hole_mass_mₑ": 1.5, "hole_masses_by_direction_mₑ": {"in the ab plane": 1.0, "along c": "over 50"}, "hole_density_of_states_mass_mₑ": 5.1, "effective_density_of_valence_states_at_300_K_per_cm3": 2.9e+20, "valence_top_at": "Γ", "distance_to_the_next_valence_band_eV": 0.0}, "ground_state": {"method": "r²SCAN+rVV10", "program": "dft", "energy_above_hull_meV_per_atom": 17, "magnetic_order": "none"}, "notes_on_the_results": {"notes": ["Holes, whose edge lies at Γ: 1.00 mₑ in the ab plane and over 190 along c, with a harmonic mean of 1.49. Their density-of-states mass, with all bands and valleys, is 5.06 mₑ. Two bands meet at the edge, to within 5 meV.", "The gap of these bands, 0.81 eV, is well under HSE06's with spin–orbit coupling, 1.70, so their edges may be other states than the real ones, or have other shapes.", "The remaining notes are on the crystal's structure and ground state.", "At its size, the gap in r²SCAN+rVV10 is typically 20 to 40% too narrow, by our tests, and can be under half the real one."], "on_the_method": {"known_error": "These bands' gap is far from HSE06's, which our tests don't cover, and a light band's mass can then be off by a factor of two or more."}}, "run_times": {"this_property": ["r²SCAN+rVV10 single point with band energies, 2 runs (12 atoms, 64 k-points): 12 s (bands at 1 k-point) and 15 s (bands at 21 k-points) on 4 vCPUs (Intel Xeon).", "r²SCAN+rVV10 single point with band energies, 5 runs (12 atoms, 64 k-points): from 12 s (bands at 92 k-points) to 40 s (bands at 320 k-points) on 16 vCPUs (Intel Xeon), summing to 1.9 min.", "BoltzTraP2, band interpolation and Boltzmann transport (12 atoms, 6 bands, 498 irreducible k-points): 7 s on 4 vCPUs (AMD EPYC).", "Together these used 33 vCPU-minutes."]}}